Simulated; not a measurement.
{"formula": "VBrCl3", "space_group": "P2_1/m", "property": "band gap", "method": {"name": "HSE06, without phonons or spin–orbit coupling", "program": "dft", "known_error": "In our tests on 44 magnetic insulators of 3d metals, HSE06 missed the measured gap, mostly an edge of absorption, by 0.7 eV on average, and was usually too wide."}, "notes": ["Whether the gap is direct is judged in the zone of the magnetic cell, which is twice as large as the crystal's primitive cell and folds its bands.", "HSE06 can hold up moments and open a false gap in a compound that is really a metal, as many with one d electron or a mixed valence are.", "The remaining notes are on the crystal's structure and ground state.", "r²SCAN+U+rVV10 can choose the wrong magnetic order, or give one to a crystal that really has none.", "A U can give moments to a compound with one d electron that really has none, as it does the metal SrVO₃, and VO₂, whose ions really pair."], "caution": "The crystal's structure or ground state is in some doubt; see the notes after the results.", "structure": {"cell": {"a": 5.398, "b": 7.49, "c": 7.316, "beta": 89.63}, "sites": [["V", "2e", 0.2458, 0.25, 0.2431], ["Br", "2e", 0.4895, 0.25, 0.4969], ["Cl", "2e", 0.4872, 0.25, 0.0098], ["Cl", "4f", 0.012, 0.0191, 0.2471]], "relaxed_in": "r²SCAN+U+rVV10 (U = 1 eV on V)", "starting_structure": "a calculated one from the Alexandria database"}, "values": {"band_gap_eV": 1.95, "gap_type": "direct", "least_direct_gap_eV": 1.95, "sizes_of_the_largest_moments_within_atomic_spheres_μB": {"V": 0.89}}, "ground_state": {"method": "r²SCAN+U+rVV10", "program": "dft", "energy_above_hull_meV_per_atom": 103, "band_gap_eV": 0.68, "magnetic_order": "antiferromagnetic"}, "notes_on_the_results": {"notes": ["The remaining notes are on the crystal's structure and ground state.", "The crystal's relaxation moved far from the starting structure."]}, "run_times": {"this_property": ["HSE06 single point with band energies (20 atoms, 16 k-points, bands at 4 k-points, spin-polarised): 84 s on 32 vCPUs (Intel Xeon)."]}}